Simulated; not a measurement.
{"formula": "La2NiGe2", "space_group": "C2/m", "property": "band gap", "method": {"name": "HSE06, without phonons or spin–orbit coupling", "program": "dft", "known_error": "In our tests HSE06 closed several narrow gaps, of up to 0.3 eV, and an optical one of 0.75 eV. A zero can also be false where the real crystal has a lower symmetry."}, "structure": {"cell": {"a": 11.19, "b": 4.272, "c": 11.079, "beta": 117.86}, "sites": [["La", "4i", 0.103, 0, 0.3968], ["La", "4i", 0.2924, 0, 0.8589], ["Ni", "4i", 0.4532, 0, 0.1948], ["Ge", "4i", 0.0425, 0, 0.9112], ["Ge", "4i", 0.3901, 0, 0.3813]], "relaxed_in": "r²SCAN", "starting_structure": "a calculated one from the Alexandria database"}, "values": {"band_gap_eV": 0.0}, "ground_state": {"method": "r²SCAN", "program": "dft", "energy_above_hull_meV_per_atom": 23, "band_gap_eV": 0.0, "magnetic_order": "none"}, "run_times": {"this_property": ["HSE06 single point with band energies (10 atoms, 100 k-points, bands at 11 k-points): 93 s on 16 vCPUs (Intel Xeon)."]}}